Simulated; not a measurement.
{"formula": "Sr8In2Sn", "space_group": "C2/m", "property": "relaxed structure and formation energy", "method": {"name": "r²SCAN", "program": "dft", "known_error": "On alloys and other crystals with few anions or none in our tests, it missed measured formation enthalpies by 0.05 eV per atom and volumes by 1.5% on average. Its competing phases and elements may have used any of our builds. Put on one zero, their energies agreed within 0.13 meV per atom in nine of ten, but about one magnetic run in fifty ended in another state."}, "notes": ["A learned potential took the relaxation's first steps, and DFT finished it. No distortion of lower symmetry was looked for, except any that an order of spins or orbitals brings, so the crystal may be unstable against one.", "The values with spin–orbit coupling rest on a further run, with no atom moved and the spins started along c. All the others leave it out.", "The hull is built from a list of measured and predicted phases of these elements, in the same method. Most of those were relaxed by a learned potential and then loosely by DFT, which in a few left the potential's cell as it was.", "The states at the Fermi level are averaged over about 0.1 eV.", "A label such as Sr1 counts that element's sites, in the structure's order.", "The formation energy is relative to fcc Sr (ferromagnetic in r²SCAN, unlike the real metal; the moments lower that metal by about 8 meV per Sr atom), tetragonal In and grey Sn.", "Our list of phases has no other structure of this formula, so none was compared.", "r²SCAN puts grey tin, the reference for Sn, about 0.1 eV per atom too far below white tin, the metal (against the real difference in Mehl et al., arXiv:2010.07168). So a metal's formation energy can be about 0.1 eV too high for each Sn atom, as our fit to measured intermetallics also finds, with a wide scatter. That changes its energy above the hull only where elemental Sn is a competing phase."], "caution": "Some of these results are doubtful; see the notes after them.", "values": {"formation_energy_eV_per_atom": -0.427, "energy_above_hull_meV_per_atom": 28, "cohesive_energy_eV_per_atom": 2.47, "band_gap_eV": 0.0, "states_at_fermi_level_per_eV_per_atom": 0.35, "unenhanced_sommerfeld_coefficient_mJ_per_K2_per_mol_of_atoms": 0.83, "density_g_per_cm3": 3.86, "volume_Å3_per_atom": 41.07, "magnetic_order": "ferromagnetic", "kind_of_order_is_decided_in_this_method": true, "net_moment_μB_per_formula_unit": 1.94, "formation_energy_with_spin_orbit_eV_per_atom": -0.43, "band_gap_with_spin_orbit_eV": 0.0, "states_at_fermi_level_with_spin_orbit_per_eV_per_atom": 0.36, "dimensions_of_bonding": 3, "is_polar": false, "nearest_neighbours_Å": {"Sr–In": 3.38, "Sr–Sn": 3.46}, "neighbours": {"Sr1": "1 Sn at 3.46 Å, 2 In at 3.63 Å and 7 Sr at 3.88 to 4.37 Å", "Sr2": "3 In (1 at 3.44 and 2 at 3.65 Å), 1 Sn at 3.52 Å and 6 Sr (1 at 3.92, 3 at 3.93 and 2 at 3.96 Å)", "Sr3": "3 In (1 at 3.38 and 2 at 3.73 Å) and 8 Sr at 3.88 to 4.21 Å", "Sr4": "1 In at 3.44 Å, 2 Sn at 3.50 Å and 10 Sr at 3.89 to 4.57 Å", "In": "9 Sr at 3.38 to 3.73 Å", "Sn": "8 Sr (2 at 3.46, 4 at 3.50 and 2 at 3.52 Å) [cube]"}, "lowest_mixture_of_other_formulas": [{"formula": "Sr28In11", "space_group": "Imm2", "share_of_atoms": 0.645, "formation_energy_eV_per_atom": -0.388, "structure_is_from": "the Materials Project"}, {"formula": "Sr2Sn", "space_group": "Pnma", "share_of_atoms": 0.273, "formation_energy_eV_per_atom": -0.753, "structure_is_from": "the Materials Project"}, {"formula": "Sr", "share_of_atoms": 0.083}], "energy_above_that_mixture_meV_per_atom": 28}, "structure": {"cell": {"a": 20.481, "b": 5.784, "c": 8.1, "beta": 109.66}, "sites": [["Sr", "4i", 0.0967, 0, 0.4424], ["Sr", "4i", 0.1657, 0, 0.9581], ["Sr", "4i", 0.2948, 0, 0.6936], ["Sr", "4i", 0.4727, 0, 0.2122], ["In", "4i", 0.3201, 0, 0.3027], ["Sn", "2a", 0, 0, 0]], "relaxed_in": "r²SCAN", "before_relaxation": {"source": "a calculated one from the Alexandria database", "space_group": "C2/m", "cell": {"a": 20.228, "b": 5.81, "c": 8.204, "beta": 110.42}, "sites": [["Sr", "4i", 0.0979, 0, 0.4455], ["Sr", "4i", 0.1663, 0, 0.9532], ["Sr", "4i", 0.2998, 0, 0.7017], ["Sr", "4i", 0.4737, 0, 0.2168], ["In", "4i", 0.3196, 0, 0.307], ["Sn", "2a", 0, 0, 0]]}}, "notes_on_the_results": {"notes": ["The relaxed crystal is itself among the listed phases, one from Alexandria.", "DFT often gives a metal weak moments that the real one lacks, so this one's may not be real."]}, "run_times": {"relaxation_and_ground_state": ["The learned potential PET-MAD, first guess at the structure, which DFT may not use (11 atoms): 18 s on 4 vCPUs (AMD EPYC).", "r²SCAN single point, 2 runs (11 atoms): 17 s (72 k-points, light settings) and 20 s (24 k-points, spin-polarised) on 4 vCPUs (AMD EPYC).", "r²SCAN single point, 8 runs (11 atoms, 72 k-points, spin-polarised, light settings): 10 to 28 s each on 16 vCPUs (AMD EPYC), summing to 2.4 min.", "r²SCAN relaxation, 5 runs (11 atoms): from 15 s (243 k-points, 2 steps) to 36 s (96 k-points, spin-polarised, 6 steps) on 16 vCPUs, summing to 2.2 min.", "r²SCAN single point with band energies, 2 runs (11 atoms, 200 k-points, spin-polarised): 31 s (bands at 15 k-points) and 44 s (bands at 157 k-points) on 16 vCPUs (AMD EPYC).", "r²SCAN single point with density of states (11 atoms, 48 k-points, 384-point k-mesh for the density of states, spin-polarised): 26 s on 16 vCPUs (AMD EPYC).", "r²SCAN+SOC single point with density of states (11 atoms, 48 k-points, 384-point k-mesh for the density of states): 97 s on 16 vCPUs (AMD EPYC).", "Together these used 2.2 vCPU-hours."]}}